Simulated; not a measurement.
{"material": "amorphous Si₅₀La₃₃Ti₁₇ oxide", "nominal_atomic_percent": {"La": 11.64, "O": 64.73, "Si": 17.64, "Ti": 6.0}, "how_its_cells_were_made": "The learned potential PET-MAD-S 1.6 cooled 6 melts of about 102 atoms (starting temperature 3600 to 4100 K) at 80 to 91 K/ps, with its pressure corrected to DFT's, to 45% of their starting temperature, and then to 300 K in a few ps. VASP, in r²SCAN+rVV10 without spin, then relaxed each glass's atoms and volume at 0 K. Springs kept the hot anions from pairing. So fast a quench leaves more disorder than a real glass has, and the composition may really crystallise or unmix.", "cell": "Number 6 of 6. One cell's values scatter about the glass's.", "atoms_in_the_cell": {"La": 12, "O": 66, "Si": 18, "Ti": 6}, "structure": {"method": "A learned potential's quench, last relaxed in r²SCAN+rVV10 by our DFT code.", "cubic_cell_side_angstrom": 11.196, "positions_angstrom": {"La": [[2.0, 0.33, 7.25], [8.36, 6.72, 0.5], [9.22, 1.61, 5.0], [1.87, 9.95, 2.96], [4.11, 8.79, 11.03], [2.6, 3.68, 1.07], [1.7, 5.51, 4.67], [7.93, 3.06, 0.92], [5.49, 1.45, 9.19], [9.31, 0.78, 8.56], [5.7, 7.74, 3.97], [8.03, 10.5, 1.65]], "O": [[1.6, 5.69, 2.36], [6.65, 0.38, 7.63], [7.07, 4.88, 7.88], [6.42, 1.1, 0.87], [7.67, 0.32, 3.87], [10.99, 8.16, 6.89], [0.04, 5.43, 6.53], [0.1, 2.66, 4.59], [0.45, 3.08, 0.7], [8.25, 2.61, 6.85], [6.87, 6.72, 5.91], [1.11, 1.18, 2.57], [4.75, 4.44, 2.1], [8.43, 5.24, 2.29], [4.7, 3.22, 4.57], [3.88, 1.88, 11.1], [5.06, 6.55, 8.99], [0.95, 6.15, 11.17], [4.69, 7.52, 6.45], [9.68, 3.89, 8.49], [5.4, 7.06, 1.64], [2.05, 3.86, 6.67], [3.73, 10.42, 1.37], [8.26, 8.26, 2.27], [8.81, 10.76, 6.57], [4.05, 1.72, 2.59], [3.98, 5.83, 4.21], [2.57, 10.21, 9.9], [9.4, 4.66, 11.04], [2.0, 8.17, 1.41], [11.11, 1.9, 7.13], [7.22, 9.15, 8.15], [6.51, 9.79, 5.57], [0.9, 3.62, 9.13], [2.55, 7.01, 9.39], [7.98, 3.03, 3.49], [0.51, 8.61, 10.18], [0.48, 7.83, 4.23], [3.36, 4.4, 9.04], [5.12, 0.64, 4.77], [3.92, 5.66, 0.0], [3.77, 2.17, 7.69], [9.03, 6.57, 7.25], [11.09, 6.45, 8.9], [4.55, 4.72, 6.83], [5.53, 10.38, 9.98], [9.93, 1.95, 10.62], [3.66, 8.94, 4.46], [2.14, 7.72, 6.16], [10.32, 9.9, 2.94], [8.79, 5.14, 4.98], [6.9, 8.36, 10.74], [3.48, 9.89, 7.01], [8.19, 10.61, 10.22], [6.41, 5.13, 3.91], [2.6, 1.38, 4.74], [2.24, 3.49, 3.37], [1.04, 10.12, 5.45], [7.5, 2.72, 9.39], [0.28, 10.92, 8.85], [5.97, 9.92, 2.99], [0.44, 10.91, 0.31], [9.48, 1.28, 1.88], [6.54, 5.02, 0.26], [10.66, 7.26, 1.76], [8.97, 7.76, 4.82]], "Si": [[7.97, 4.61, 3.68], [7.31, 10.28, 6.94], [5.27, 5.61, 1.01], [8.05, 3.61, 8.11], [1.02, 6.87, 1.47], [8.45, 6.56, 5.74], [3.55, 8.6, 6.08], [4.89, 4.6, 3.76], [0.79, 8.55, 5.68], [4.13, 1.75, 4.2], [0.98, 7.11, 9.87], [10.62, 6.66, 7.37], [1.4, 2.2, 3.83], [3.74, 5.87, 9.57], [0.99, 10.2, 10.12], [6.3, 10.82, 4.29], [6.99, 9.62, 9.73], [3.43, 3.74, 7.51]], "Ti": [[9.88, 8.23, 3.21], [5.71, 6.06, 7.27], [11.02, 1.32, 1.04], [10.62, 3.62, 10.32], [4.62, 0.81, 1.12], [0.24, 3.62, 7.47]]}}, "density": {"method": "The volume that VASP's r²SCAN+rVV10 gave after the learned potential's quench.", "known_error": "It was 4% from the measured density (root mean square) in 45 oxide glasses and dense films.", "g_per_cm3": 4.16}, "thermal_conductivity": {"method": "Calculated by the harmonic theory of Allen and Feldman, in r²SCAN+rVV10 without spin, by our plane-wave PAW DFT code. That relaxed the cell's atoms again at its volume, to 0.003 eV/Å, and found its force constants by perturbation theory, at 500 eV and Γ. They were interpolated to 4×4×4 wavevectors, with the long-ranged forces of the Born charges. A mode's diffusivity sums its couplings to the others by the heat flux, and we gave that sum's delta function a Gaussian's standard deviation of 1.2 meV, which is four spacings of the lower half of the modes. The modes have Bose–Einstein statistics, and the structure is frozen at every temperature. Anharmonicity, the long free paths of sound waves, any electrons' heat and a film's interfaces are left out.", "known_error": "It usually reads low, and it failed its check on films. For about 55 bulk oxide glasses at room temperature, it gave a median 0.8 of the measured value, and 0.65 to 1.1 for eight in ten. About a quarter of those were measured as diffusivities, which we multiplied by our own heat capacities. For 19 oxide and nitride films the median was 0.8 too, but that range was 0.5 to 1.6, and it predicted the changes between one laboratory's films no better than assuming none. In–Zn and In–Ga–Zn oxides read 0.45 to 0.75, and no oxide of Hf or Zr could be checked. Other temperatures are nearly unchecked, and the cold values can be much lower still, as Si₃N₄'s was at 100 K.", "cautions": ["Some of these results are doubtful; see the notes after them."], "at_300_k_w_per_m_k": 0.685, "along_x_y_and_z_at_300_k_w_per_m_k": [0.734, 0.612, 0.71], "by_temperature_w_per_m_k": {"100 K": 0.367, "150 K": 0.492, "200 K": 0.579, "250 K": 0.64, "300 K": 0.685, "400 K": 0.745, "500 K": 0.781, "600 K": 0.805}, "notes_on_the_results": {"cautions": ["In this cell, some interpolated modes away from Γ are imaginary, and are left out."]}}, "dielectric_response": {"method": "Perturbation theory in r²SCAN+rVV10 by our DFT code, on a shifted 2×2×2 mesh, with the ions' part from the harmonic modes at Γ. One soft mode can dominate that part in a cell.", "known_error": "These weren't themselves checked against measurements. In 356 oxide cells both constants were a median 2% above those of a method in VASP, whose static constant erred by about 25% against measured oxides. That one was 1.6 to 1.8 times too high for five of nine films with much La or Zr, and only 0.4 to 0.6 of the four highest measured constants, those of Nb₂O₅, SrTa₂O₆, LaLuO₃ and a bismuth borate.", "electronic_dielectric_constant": 3.32, "static_dielectric_constant": 12.3, "mean_born_charges_e": {"La": 4.09, "O": -2.04, "Si": 3.35, "Ti": 4.15}}, "run_times": ["r²SCAN+rVV10 relaxation, perturbation theory with a field and Allen–Feldman sums in our DFT code (102 atoms): 628 s on 16 vCPUs (AMD EPYC)."]}